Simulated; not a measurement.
{"formula": "RbF", "space_group": "Fm-3m", "property": "the gap and the moments in a hybrid functional", "method": {"name": "a hybrid functional, starting from the crystal as relaxed in r²SCAN", "program": "dft", "settings": {"hybrid": "B3LYP"}, "run_in": "B3LYP", "as_run": ["The DFT code calculated the crystal as relaxed in r²SCAN, with no atom moved, in B3LYP, which has 20% exact exchange at every range, with parameters fitted to molecules."], "in_general": "Bands and any moments are made self-consistent in the hybrid from the ground state's magnetic order, with atoms held and without spin–orbit coupling. The less a crystal screens, the more exact exchange it needs. In our tests against 125 nonmagnetic solids' measured gaps, HSE06 was mostly nearer where PBE0 gave under 5 eV, which averaged 0.5 too wide. PBE0 was nearer above. Beyond 6.5 eV both fell short. The DFT code gives the levels and the moments, and our own scripts find the band edges among them."}, "notes": ["The DFT code calculated the crystal as relaxed in r²SCAN, with no atom moved, in B3LYP, which has 20% exact exchange at every range, with parameters fitted to molecules."], "values": {"band_gap_by_B3LYP_in_eV": 7.87}, "structure": {"cell": {"a": 5.636}, "sites": [["Rb", "4a", 0, 0, 0], ["F", "4b", 0.5, 0.5, 0.5]], "relaxed_in": "r²SCAN", "starting_structure": "a measured one from the Crystallography Open Database"}, "notes_on_the_results": {"notes": ["Band gap (B3LYP): 7.87 eV, indirect, from X to Γ. The least direct gap is 8.01 eV, at Γ. r²SCAN's own gap is 6.37 eV, and its least direct gap is 6.47 eV."]}, "run_times": {"this_calculation": ["B3LYP single point with band energies (2 atoms, 5×5×5 k-mesh, bands at 3 k-points): 6 s on 16 vCPUs (AMD EPYC)."]}}